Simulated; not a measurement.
{"formula": "VRh3Al2", "space_group": "P4/mmm", "property": "plasma frequency and Fermi velocity", "method": {"name": "r²SCAN", "program": "The DFT code and BoltzTraP2 26.3.1", "known_error": "In our tests on 28 metals, its plasma frequencies missed the measured ones by 13% in the median and were mostly too high, most of all in the magnets Fe and FeSn, at 1.7 and 2.6 times the measured."}, "notes": ["BoltzTraP2 interpolated the bands from 126 irreducible k-points. The sums over the Fermi surface are at 300 K, without spin–orbit coupling, averaged over magnetic domains. The plasma frequency is Drude's, unscreened. All electrons are taken to have one mean free path λ, which isn't calculated. Correlations that make electrons heavier are left out.", "These are the figures of the magnetic order that is given, and can change much with that order.", "The remaining notes are on the crystal's structure and ground state.", "r²SCAN can give a metal moments that are too large, or that the real one lacks, and can choose the wrong order."], "caution": "The crystal's structure or ground state is in some doubt; see the notes after the results.", "structure": {"cell": {"a": 2.882, "c": 9.668}, "sites": [["V", "1a", 0, 0, 0], ["Rh", "1d", 0.5, 0.5, 0.5], ["Rh", "2h", 0.5, 0.5, 0.1793], ["Al", "2g", 0, 0, 0.3386]], "relaxed_in": "r²SCAN", "starting_structure": "a calculated one from the Alexandria database"}, "values": {"plasma_frequency_eV": 3.41, "rms_fermi_velocity_1e5_m_per_s": 4.11, "resistivity_times_mean_free_path_1e-16_ohm_m2": 18.8, "lowest_plasma_frequency_eV": 2.99, "highest_plasma_frequency_eV": 4.13, "resistivity_times_mean_free_path_along_best_axis_1e-16_ohm_m2": 13.6, "resistivity_times_mean_free_path_along_worst_axis_1e-16_ohm_m2": 23.3}, "ground_state": {"method": "r²SCAN", "program": "dft", "energy_above_hull_meV_per_atom": 24, "magnetic_order": "antiferromagnetic"}, "notes_on_the_results": {"notes": ["The plasma frequency is 2.99 eV in the ab plane and 4.13 along c, with a root mean square of 3.41. On their own k-mesh, these sums have 0.35 states per eV and atom at the Fermi level.", "The resistivity times λ is 23.3 × 10⁻¹⁶ Ω m² in the ab plane and 13.6 along c, with a harmonic mean of 18.8.", "The remaining notes are on the crystal's structure and ground state.", "In its magnetic order, a distortion shifts atoms by up to 0.04 Å, which is averaged out in the structure that is given."]}, "run_times": {"this_property": ["r²SCAN single point with band energies, 4 runs (24 atoms, 288 k-points, spin-polarised): from 39 s (bands at 126 k-points) to 82 s (bands at 160 k-points) on 16 vCPUs, summing to 3.9 min.", "BoltzTraP2, band interpolation and Boltzmann transport, 2 runs (24 atoms, 26 bands): 4 s (54 irreducible k-points) and 6 s (126 irreducible k-points) on 4 vCPUs (Intel Xeon).", "Together these used 63 vCPU-minutes."]}}